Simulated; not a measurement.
{"formula": "BAsO4", "space_group": "I-4", "property": "point defect", "of": {"defect": "interstitial O"}, "method": {"name": "r²SCAN supercell at one k-point, searched from several starting structures in PBEsol, relaxed in VASP, given its energies by single points in our DFT code, corrected for its size, and set against HSE06's band edges", "program": "VASP 6.6.1 for the supercells' structures, with our DFT code for their energies, our DFT code for the band edges and the permittivity, and pydefect 0.10.1 for the correction", "known_error": "This sort of defect wasn't checked systematically, but donors' levels deeper than 0.1 eV were 0.4 eV from measured ones on average, and anion vacancies' 0.6 eV; formation energies were 0.5 eV off for Schottky and Frenkel pairs, nearly all in halides, and a like calculation of neutral oxygen vacancies was 0.8 eV off. All those tests but the oxygen vacancies' had VASP's energies for the supercells, and not our DFT code's. The cells weren't relaxed again in our DFT code, which would usually change the energies only slightly. A capture's relaxation and emission peak are more sensitive to that."}, "notes": ["Charges from +4 to −2 were calculated, in a supercell of 78 atoms whose images lie 10.0 Å apart. There, at one mean-value k-point, away from Γ, VASP relaxed 25 defect structures with PBEsol, and then, with r²SCAN, the best at each charge that the defect held. A relaxation stops, often at its first step in the second functional, once it is predicted to gain under 4 meV more in the first or 8 meV in the second, and that gain is counted. One that runs out of steps may have up to 50 meV left. The size correction (after Kumagai and Oba) uses a static permittivity of 5.1 to 6.0 by axis.", "The remaining notes are on the crystal's structure and ground state.", "The gap in r²SCAN is typically 20 to 30% too narrow, by our tests."], "values": {"host_band_gap_eV": 6.86, "stable_charges": [3, 2, 1, 0, -1, -2], "transition_levels": [{"charges": "+3/+2", "above_valence_band_eV": 0.56, "below_conduction_band_eV": 6.3}, {"charges": "+2/+1", "above_valence_band_eV": 1.02, "below_conduction_band_eV": 5.84}, {"charges": "+1/0", "above_valence_band_eV": 2.18, "below_conduction_band_eV": 4.68}, {"charges": "0/-1", "above_valence_band_eV": 3.95, "below_conduction_band_eV": 2.91}, {"charges": "-1/-2", "above_valence_band_eV": 4.97, "below_conduction_band_eV": 1.89}], "formation_energy_with_fermi_level_at_valence_band_top_eV": {"+3": -0.16, "+2": 0.4, "+1": 1.42, "0": 3.6, "-1": 7.55, "-2": 12.52}, "formation_energy_with_fermi_level_in_mid_gap_eV": 3.6, "growth_for_these_energies": {"favours_the_defect": "most", "chemical_potentials_from_elements_at_0_K_eV": {"O": -1.1}, "in_equilibrium_with": ["O₂ gas at 1000 K and 1 bar"]}, "opposite_growth": {"chemical_potentials_from_elements_at_0_K_eV": {"O": -1.43}, "in_equilibrium_with": ["solid B₂O₃ from the Materials Project", "solid As₂O₃ from the Materials Project"], "adds_to_formation_energy_eV": 0.33}, "unpaired_electrons": {"+3": 1, "+2": 2, "+1": 1, "0": 0, "-1": 1, "-2": 0}, "capture_of_a_carrier": {"charge_before": -1, "captures": "hole", "zero_phonon_line_eV": 3.95, "relaxation_energy_eV": 2.08, "mean_phonon_energy_meV": null, "huang_rhys_factor": null, "classical_barrier_to_nonradiative_capture_eV": null, "emission_peak_if_radiative_eV": 1.87, "emission_width_at_300_K_eV": 0.88}}, "structure": {"cell": {"a": 4.486, "c": 6.813}, "sites": [["B", "2a", 0, 0, 0], ["As", "2c", 0, 0.5, 0.25], ["O", "8g", 0.1579, 0.2246, 0.1175]], "relaxed_in": "r²SCAN", "starting_structure": "a measured one from the Crystallography Open Database"}, "ground_state": {"method": "r²SCAN", "program": "our DFT code", "energy_above_hull_meV_per_atom": 0, "magnetic_order": "none"}, "notes_on_the_results": {"notes": ["Aligned by the mean electrostatic potential, HSE06's valence-band top lies 0.86 eV below r²SCAN's, and its conduction-band bottom 0.50 eV above r²SCAN's, whose gap is 5.50 eV with the supercell's settings. Unless it is said below, a deep level stays put while those edges move, so its depth changes by that edge's shift.", "The formation energies and levels are from single points in our DFT code with r²SCAN, at the same k-point, on the structures that VASP relaxed: the perfect cell's and the defect's at charges of +4, +3, +2, +1, 0, −1 and −2. The elements' energies are our DFT code's too, as the chemical potentials are. The structures, the spins, the orbitals that decide which states count and the relaxation that follows a capture are VASP's. So are r²SCAN's own gap and band edges above, and the energy by which the perfect crystal traps a carrier, which therefore compares only roughly with the energies here.", "At a charge of −2, it has 2 As at 1.88 Å, and one O atom has moved 1.0 Å away from it. At a charge of −1, with one unpaired electron and 69% of the atoms' spin on one O, it has 1 As at 1.78 Å and 1 O at 2.12 Å, and one O atom has moved 0.7 Å away from it. At a charge of 0, it has 1 O at 1.53 Å and 1 As at 1.79 Å. At a charge of +1, with one unpaired electron and 71% of the atoms' spin on one O, it has 1 O at 1.34 Å. At a charge of +2, with two unpaired electrons and 86% of the atoms' spin on two O, it has 1 O at 1.25 Å.", "From its element at 0 K, whatever else that would form, it costs 1.10 eV less.", "At a charge of −1 the defect can capture a hole from the valence-band top, which frees 3.95 eV. The atoms then move, and give 2.08 eV to phonons, so the emission peaks at 1.87 eV. Of that relaxation, 0.31 eV is the correction for the cell's size, mostly for the ions' polarisation beyond it. The motion and its forces are only those within the cell. By the forces that set off that motion, the phonons' mean energy is 50 meV, and so the Huang–Rhys factor is 41. That makes the band 0.76 eV wide at half its height in the cold, and 0.88 eV at 300 K. The two states' parabolas cross 0.42 eV up, which is the classical barrier to capture without light. Any error in HSE06's gap passes into these energies. The atoms' path between the two charges isn't known, so the phonons' energy, the Huang–Rhys factor and the barrier can't be trusted. The hole is taken from its band's edge, though by this method it first traps itself in this crystal, by 0.91 eV, which would lower the zero-phonon line by as much. In our tests in GaN, this method's emission peaks were 0.15 to 0.9 eV too low.", "O₂ is taken as no richer than at 1000 K and 1 bar, and all else is at 0 K. With the Fermi level near enough to the valence-band top, or less than 0.60 eV below the conduction-band bottom, its energy may be below zero, and if so it would form until it had pushed the Fermi level back.", "The size correction reaches 2.7 eV, so the energy at a charge of +3 is less sure. The level (+3/+2) lies inside r²SCAN's own valence band, and would leave the gap if it moved with that edge to HSE06's. By this method, the last hole at a charge of +3 and +2 is bound hardly more deeply, if at all, than one that traps itself in the perfect crystal, which gains 0.91 eV with its self-interaction avoided. So it may belong or pass to the host, and those charges may not be stable. Its structure at a charge of +3 isn't described here, and may differ by bonds that are broken or made. Each charge's spin was chosen at a k-point that splits degenerate levels, and in PBEsol unless another came close there, so a higher one may be the true one. Only its likeliest places were calculated, so a lower one may have been missed. Only the nearest neighbours are listed, so longer bonds may be left out. HSE06 often makes so wide a gap too narrow, by a few tenths of an eV or, in the widest, by over 2 eV, so levels may lie further from one edge or both than is given, and one just inside the true gap may be missed. The edges' error also passes into the formation energies of charged states, and of those with a shallow or localised carrier.", "At one or more charges, the potentials at the distant atoms, on which the correction for the supercell's size is aligned, disagree among themselves. So that correction is unusually uncertain there, and the values that it's likeliest to spoil aren't given.", "The remaining notes are on the crystal's structure and ground state.", "An estimate puts this formula's other structure higher. It rests on a stored DFT result in our DFT code's r²SCAN+rVV10, shifted by a fit to the scale of our DFT code's r²SCAN. Only the shift depends on a structure that a learned potential relaxed."]}, "run_times": {"this_property": ["Our DFT code, r²SCAN single point (6 atoms, 5×5×5 k-mesh): 4 s on 4 vCPUs (Intel Xeon 6975P-C).", "Our DFT code, HSE06 single point with band energies (6 atoms, 75 k-points, bands at 2 k-points): 12 s on 16 vCPUs (Intel Xeon).", "Our DFT code, r²SCAN single point with band energies (6 atoms, 7×7×7 k-mesh, bands at 4 k-points): 6 s on 4 vCPUs (Intel Xeon).", "Our DFT code, r²SCAN DFPT Γ-point phonons, permittivity and Born charges with their ground state (6 atoms, 5×5×5 k-mesh, further k-points of its own for the field's response): 17 s on 4 vCPUs (AMD EPYC).", "pydefect, finite-size charge corrections, 28 runs: 2 to 3 s each on 4 vCPUs, summing to 66 s.", "Our DFT code, r²SCAN single point, 8 runs (1 k-point): from 17 s (79 atoms) to 82 s (79 atoms, spin-polarised, charged cell) on 4 vCPUs (Intel Xeon), summing to 5.5 min.", "Its runs, timed or not, include those on the perfect crystal, and any on an element, but not those behind its hull of competing phases."]}}